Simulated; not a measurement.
{"formula": "Ba", "space_group": "Im-3m", "property": "phonon spectrum", "method": {"name": "harmonic phonons by finite displacements in r²SCAN", "program": "The DFT code for the forces and phonopy 4.13 for the interpolation, with our own scripts for the force constants and sums", "known_error": "In our tests on crystals that r²SCAN makes metals without moments, the entropy at 298 K was typically 2% from the measured one and at worst 13% too low (13 crystals), the highest optical frequency at Γ, without any longitudinal shift, typically 4% and at worst 14% (14), and the zone's boundary wasn't tested."}, "notes": ["The force constants are from frozen waves at 14 distinct wavevectors, on a superlattice that is at least 20 Å across.", "The electrons are smeared by 0.15 eV, which weakens any anomaly that comes from the Fermi surface.", "The sums over the modes are given whether or not the crystal survives to each temperature, and leave out anharmonicity, thermal expansion and the electrons' part.", "The k-points can move a metal's low modes far: in our tests a denser mesh raised one by half in one metal, and made a large imaginary one real in another.", "An instability that the Fermi surface causes between the calculated wavevectors could be missed, as could a weak one to a uniform strain.", "The Debye temperature is that of a Debye spectrum with the same mean frequency, and can lie far from the usual one, which rests on the sound waves.", "The dispersion's lines are in the reciprocal axes of the conventional cell, and run from Γ up to the wave that doubles the primitive cell. A point with * is interpolated, which is least sure for the lowest branches, and can make a real mode imaginary."], "structure": {"cell": {"a": 5.067}, "sites": [["Ba", "2a", 0, 0, 0]], "relaxed_in": "r²SCAN", "starting_structure": "a measured one from the Crystallography Open Database"}, "values": {"has_imaginary_modes": false, "highest_frequency_cm-1": 74, "frequencies_at_zone_boundary_cm-1": {"N": [29, 48, 74], "H": [73, 73, 73]}, "dispersion_cm-1": {"(ζ, 0, 0)": {"ζ = 0": [0, 0, 0], "ζ = 1/4": [26, 26, 29], "ζ = 1/2": [47, 49, 49], "ζ = 3/4": [63, 66, 66], "ζ = 1": [73, 73, 73]}, "(ζ, ζ, 0)": {"ζ = 0": [0, 0, 0], "ζ = 1/8*": [10, 18, 27], "ζ = 1/4": [21, 34, 51], "ζ = 3/8*": [27, 45, 68], "ζ = 1/2": [29, 48, 74]}, "(ζ, ζ, ζ)": {"ζ = 0": [0, 0, 0], "ζ = 1/4": [35, 35, 60], "ζ = 1/2": [58, 58, 58], "ζ = 3/4": [40, 67, 67], "ζ = 1": [73, 73, 73]}}, "density_of_states": {"bin_width_cm-1": 5, "percent_of_modes": [0, 0, 1, 1, 2, 6, 10, 11, 8, 9, 10, 9, 8, 14, 10]}, "mean_frequency_cm-1": 50, "debye_temperature_of_the_mean_frequency_K": 96, "widest_gap_cm-1": 0, "zero_point_energy_meV_per_atom": 9.3, "vibrational_free_energy_meV_per_atom": {"50 K": 5, "100 K": -9, "200 K": -56, "298 K": -114, "600 K": -338, "1000 K": -695}, "vibrational_entropy_J_per_K_mol_atoms": {"50 K": 19.5, "100 K": 35.2, "200 K": 52.0, "298 K": 61.9, "600 K": 79.3, "1000 K": 92.0}, "isochoric_heat_capacity_J_per_K_mol_atoms": {"50 K": 20.8, "100 K": 23.8, "200 K": 24.7, "298 K": 24.8, "600 K": 24.9, "1000 K": 24.9}, "isochoric_specific_heat_at_298_K_J_per_g_K": 0.181, "mean_on_site_force_constant_N_per_m": {"Ba": 22}, "rms_displacement_along_one_axis_at_298_K_Å": {"Ba": 0.184}, "rms_displacement_along_one_axis_at_0_K_Å": {"Ba": 0.053}}, "measured": ["The measured heat capacity is 28.1 J/(K·mol of atoms), at 298.15 K (quoted by the CRC Handbook of Chemistry and Physics, 2000).", "The measured standard entropy is 62.5 J/(K·mol of atoms), at 298.15 K (quoted by the CRC Handbook of Chemistry and Physics, 2000).", "A measured heat capacity is at constant pressure, and so tends to lie above one at constant volume. It also includes any share of the spins and of the conduction electrons.", "A measured entropy includes any share of the spins and of the conduction electrons, and what expansion adds, which a value at a fixed volume leaves out.", "Measured: Debye temperature 110 K (low temperature).", "Measured: Debye temperature 110.5 K (0 K).", "Measured: Debye temperature 110 K (compiled low-temperature limit).", "Measured: heat capacity 28 J/(mol K) (bcc, 298 K).", "Measured: heat capacity 28.2 J/(mol K) (298 K).", "Measured: heat capacity 28 J/(mol K), or 28 J/(K·mol of atoms) (bcc, 298 K).", "Measured: standard entropy 63.2 J/(mol K) (298 K).", "Measured: standard entropy 62.8 J/(mol K) (bcc, 298 K)."], "ground_state": {"method": "r²SCAN", "program": "dft", "energy_above_hull_meV_per_atom": 0, "magnetic_order": "none"}, "notes_on_the_results": {"notes": ["The zone's boundary is listed only where a wave doubles the cell. The softest mode there moves the atoms mostly across the wavevector.", "The spectrum has no gap wider than 6 cm⁻¹."]}, "run_times": {"this_property": ["r²SCAN single point, 4 runs: from 6 s (1 atom, 16×16×16 k-mesh) to 29 s (2 atoms, 2,048 k-points) on 4 vCPUs (AMD EPYC), summing to 48 s.", "r²SCAN single point, 13 runs: from 14 s (2 atoms, 2,048 k-points) to 80 s (8 atoms, 512 k-points) on 16 vCPUs (AMD EPYC), summing to 8.4 min.", "phonopy, phonon spectrum and thermal properties from given force constants (1 atom): 2 s on 4 vCPUs (AMD EPYC).", "phonopy, phonon density of states from given force constants (1 atom): 3 s on 4 vCPUs (AMD EPYC).", "phonopy, phonon dispersion from given force constants (1 atom): 2 s on 4 vCPUs (AMD EPYC).", "Together these used 2.3 vCPU-hours."]}}